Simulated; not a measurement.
{"formula": "YTiS3", "space_group": "P2_1/c", "property": "relaxed structure and formation energy", "method": {"name": "r²SCAN", "program": "dft", "known_error": "On compounds other than oxides and halides in our tests, it missed measured formation enthalpies by 0.06 eV per atom and volumes by 1.6% on average. Its competing phases and elements may have used any of our builds. Put on one zero, their energies agreed within 0.13 meV per atom in nine of ten, but about one magnetic run in fifty ended in another state."}, "notes": ["A learned potential took the relaxation's first steps, and DFT finished it. No distortion of lower symmetry was looked for, except any that an order of spins or orbitals brings, so the crystal may be unstable against one.", "The hull is built from a list of measured and predicted phases of these elements, in the same method. Most of those were relaxed by a learned potential and then loosely by DFT, which in a few left the potential's cell as it was.", "In our tests the cohesive energies of 22 transition metals missed by 0.4 eV per atom on average, and a compound carries its elements' errors in proportion.", "A label such as Y1 counts that element's sites, in the structure's order.", "The formation energy is relative to hcp Y (ferromagnetic in r²SCAN, unlike the real metal; the moments lower that metal by about 40 meV per Y atom), ω-Ti (lower in r²SCAN than its usual form) and orthorhombic S₈.", "Our list of phases has no other structure of this formula, so none was compared.", "r²SCAN can give a metal moments that are too large, or that the real one lacks, and can choose the wrong order."], "caution": "Some of these results are doubtful; see the notes after them.", "values": {"formation_energy_eV_per_atom": -1.939, "energy_above_hull_meV_per_atom": 86, "cohesive_energy_eV_per_atom": 5.47, "band_gap_eV": 0.0, "states_at_fermi_level_per_eV_per_atom": 0.04, "unenhanced_sommerfeld_coefficient_mJ_per_K2_per_mol_of_atoms": 0.09, "density_g_per_cm3": 4.1, "volume_Å3_per_atom": 18.87, "magnetic_order": "antiferromagnetic", "kind_of_order_is_decided_in_this_method": true, "net_moment_μB_per_formula_unit": 0.0, "dimensions_of_bonding": 3, "is_polar": false, "nearest_neighbours_Å": {"Ti–S": 2.36, "Y–S": 2.8}, "neighbours": {"Y1 and Y2": "9 S at 2.80 to 3.33 Å, 1 Ti at 3.54 to 3.57 Å and 2 Y at 3.66 to 3.69 Å", "Ti1": "6 S at 2.36 to 2.53 Å and 2 Ti at 3.15 and 3.16 Å [TiS₆ octahedron, angles 83 to 98°]", "Ti2": "6 S at 2.36 to 2.56 Å and 1 Ti at 3.15 Å [TiS₆ octahedron, angles 82 to 98°]", "S1 and S6": "1 Ti at 2.47 to 2.50 Å and 4 Y at 2.85 to 3.01 Å", "S2 and S5": "3 Ti at 2.36 to 2.50 Å and 2 Y (1 at 2.80 to 2.82 and 1 at 3.25 to 3.33 Å)", "S3": "2 Ti at 2.52 and 2.56 Å and 3 Y (1 at 2.80, 1 at 2.84 and 1 at 3.05 Å)", "S4": "2 Ti at 2.44 and 2.53 Å (92° apart) and 3 Y (2 at 2.81 and 1 at 3.17 Å)"}, "lowest_mixture_of_other_formulas": [{"formula": "Ti2S3", "space_group": "Cc", "share_of_atoms": 0.5, "formation_energy_eV_per_atom": -1.641, "structure_is_by_analogy": true}, {"formula": "Y2S3", "space_group": "Ia-3", "share_of_atoms": 0.5, "formation_energy_eV_per_atom": -2.408, "structure_is_by_analogy": true}], "energy_above_that_mixture_meV_per_atom": 86}, "structure": {"cell": {"a": 7.344, "b": 13.02, "c": 10.78, "beta": 132.94}, "sites": [["Y", "4e", 0.0434, 0.1762, 0.4172], ["Y", "4e", 0.45, 0.6716, 0.0737], ["Ti", "4e", 0.2282, 0.0432, 0.855], ["Ti", "4e", 0.2927, 0.5444, 0.6548], ["S", "4e", 0.0708, 0.2093, 0.6949], ["S", "4e", 0.1349, 0.1153, 0.0153], ["S", "4e", 0.2182, 0.016, 0.3428], ["S", "4e", 0.2805, 0.5187, 0.1582], ["S", "4e", 0.3605, 0.6201, 0.4835], ["S", "4e", 0.4341, 0.7109, 0.806]], "relaxed_in": "r²SCAN", "before_relaxation": {"source": "a calculated one from the Alexandria database", "space_group": "Pnma", "cell": {"a": 7.902, "b": 3.665, "c": 13.005}, "sites": [["Y", "4c", 0.0772, 0.25, 0.1724], ["Ti", "4c", 0.3499, 0.25, 0.9551], ["S", "4c", 0.1967, 0.25, 0.7885], ["S", "4c", 0.3437, 0.25, 0.5147], ["S", "4c", 0.4809, 0.25, 0.118]]}}, "notes_on_the_results": {"notes": ["The states at the Fermi level are averaged over about 0.1 eV. Its bands overlap so little that this average may be what gives it most of them, so they and the Sommerfeld coefficient are only rough.", "The crystal's relaxation began in space group Pnma with 20 atoms in the primitive cell, and didn't keep that symmetry.", "Through its 9 S, each Y shares faces with 4 Y and 1 Ti, edges with 2 Y and 4 Ti, and corners with 4 Y and 5 Ti. Through its 6 S, each Ti shares a face with 1 Y, edges with 4 Y and 4 Ti, and corners with 5 Y.", "The Y₂S₃ in the mixture lies 9 meV per atom below a measured form, which is in space group P2_1/m (COD 4030479).", "Against the structure on which the magnetic orders were first compared, the lowest one's relaxation shifts atoms by up to 0.11 Å.", "Any gap is under 0.05 eV, as the valence and conduction bands touch or nearly do. They are at most 0.04 eV apart.", "Its bands, in r²SCAN, touch or overlap only slightly, and that functional can close a real gap."]}, "run_times": {"relaxation_and_ground_state": ["The learned potential PET-MAD, first guess at the structure, which DFT may not use (20 atoms): 12 s on 4 vCPUs (AMD EPYC).", "r²SCAN single point (20 atoms, 30 k-points, spin-polarised): 27 s on 4 vCPUs (Intel Xeon).", "r²SCAN single point, 23 runs: from 12 s (20 atoms, 165 k-points, spin-polarised, light settings) to 3.5 min (80 atoms, 72 k-points, spin-polarised) on 16 vCPUs, summing to 23 min.", "r²SCAN relaxation, 3 runs (spin-polarised): from 50 s (20 atoms, 120 k-points, 6 steps) to 5.5 min (80 atoms, 32 k-points, 8 steps) on 16 vCPUs (Intel Xeon), summing to 11 min.", "r²SCAN single point with band energies, 2 runs (80 atoms, 72 k-points, spin-polarised): 4.2 min (bands at 30 k-points) and 7.2 min (bands at 73 k-points) on 16 vCPUs (Intel Xeon).", "Together these used 12 vCPU-hours."]}}